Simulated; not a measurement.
{"material": "amorphous Hf₆₆Ta₂₁Si₁₃ oxide", "nominal_atomic_percent": {"Hf": 21.26, "O": 67.79, "Si": 4.19, "Ta": 6.76}, "how_its_cells_were_made": "The learned potential PET-MAD-S 1.6 cooled 6 melts of about 99 atoms (starting temperature 4100 to 4500 K) at 91 to 98 K/ps, with its pressure corrected to DFT's, to 45% of their starting temperature, and then to 300 K in a few ps. VASP, in r²SCAN+rVV10 without spin, then relaxed each glass's atoms and volume at 0 K. Springs kept the hot anions from pairing. So fast a quench leaves more disorder than a real glass has, and the composition may really crystallise or unmix.", "cell": "Number 1 of 6. One cell's values scatter about the glass's.", "atoms_in_the_cell": {"Hf": 21, "O": 65, "Si": 4, "Ta": 6}, "structure": {"method": "A learned potential's quench, last relaxed in r²SCAN+rVV10 by our DFT code.", "cubic_cell_side_angstrom": 10.827, "positions_angstrom": {"Hf": [[1.1, 10.49, 2.62], [8.05, 7.89, 0.56], [3.14, 7.61, 1.04], [2.42, 2.36, 8.25], [5.5, 2.01, 9.63], [8.68, 0.35, 0.92], [8.26, 4.4, 5.01], [9.46, 6.33, 7.44], [2.86, 4.86, 10.26], [6.28, 7.25, 6.32], [10.15, 3.0, 10.06], [1.93, 7.89, 8.58], [4.51, 8.33, 3.89], [3.17, 5.42, 3.45], [3.76, 5.12, 6.9], [10.26, 9.25, 5.8], [7.11, 9.35, 8.47], [7.86, 1.43, 7.23], [2.46, 10.51, 10.2], [2.52, 2.64, 4.92], [6.84, 2.72, 1.72]], "O": [[7.3, 9.53, 1.52], [0.61, 2.88, 4.8], [6.47, 8.53, 4.64], [5.09, 6.21, 3.02], [1.22, 0.95, 9.03], [9.52, 1.78, 8.35], [9.85, 7.35, 5.87], [3.99, 4.15, 5.02], [3.3, 3.1, 0.32], [8.9, 9.87, 4.52], [10.06, 4.76, 6.15], [7.17, 6.12, 4.62], [6.99, 4.22, 3.08], [2.49, 1.0, 3.49], [2.76, 3.43, 2.95], [5.04, 1.77, 2.28], [5.7, 8.89, 7.24], [1.46, 5.35, 4.53], [3.75, 1.14, 9.22], [1.66, 6.73, 10.53], [9.74, 4.53, 3.72], [1.33, 8.35, 6.68], [3.28, 8.64, 10.07], [9.97, 7.62, 1.13], [1.66, 0.99, 1.03], [4.39, 6.74, 5.52], [4.44, 6.24, 10.46], [7.38, 0.85, 2.76], [1.24, 3.61, 9.47], [8.85, 6.82, 9.83], [3.58, 9.44, 5.21], [0.91, 9.88, 4.59], [6.78, 5.31, 9.61], [2.27, 3.71, 6.75], [1.89, 9.23, 1.32], [5.27, 6.3, 7.91], [6.41, 7.92, 9.91], [0.31, 10.62, 7.04], [7.99, 2.63, 5.68], [8.63, 2.48, 0.77], [7.38, 6.58, 1.86], [4.77, 8.71, 1.75], [7.57, 5.19, 7.0], [6.76, 0.36, 5.84], [8.67, 9.77, 10.09], [0.63, 9.34, 9.54], [6.81, 2.99, 8.27], [2.65, 1.2, 6.42], [6.55, 0.53, 8.56], [10.06, 10.68, 2.19], [4.04, 3.75, 8.65], [2.67, 6.04, 8.26], [2.85, 5.53, 1.44], [10.41, 4.71, 0.37], [9.08, 4.3, 8.85], [5.25, 10.36, 3.53], [7.92, 7.71, 7.51], [3.97, 0.19, 0.74], [0.13, 6.78, 8.62], [2.84, 9.79, 8.05], [5.93, 3.37, 0.18], [2.85, 7.47, 3.15], [10.19, 0.95, 10.53], [8.79, 10.25, 7.49], [6.53, 0.86, 0.31]], "Si": [[6.65, 5.84, 3.07], [0.15, 4.44, 4.78], [7.51, 4.44, 8.48], [5.68, 6.49, 9.49]], "Ta": [[10.54, 6.45, 10.62], [5.56, 10.56, 1.67], [10.29, 10.74, 8.86], [7.14, 10.37, 4.29], [2.26, 10.08, 6.31], [3.16, 1.96, 1.8]]}}, "density": {"method": "The volume that VASP's r²SCAN+rVV10 gave after the learned potential's quench.", "known_error": "It was 4% from the measured density (root mean square) in 45 oxide glasses and dense films.", "g_per_cm3": 7.83}, "thermal_conductivity": {"method": "Calculated by the harmonic theory of Allen and Feldman, in r²SCAN+rVV10 without spin, by our plane-wave PAW DFT code. That relaxed the cell's atoms again at its volume, to 0.003 eV/Å, and found its force constants by perturbation theory, at 500 eV and Γ. They were interpolated to 4×4×4 wavevectors, with the long-ranged forces of the Born charges. A mode's diffusivity sums its couplings to the others by the heat flux, and we gave that sum's delta function a Gaussian's standard deviation of 1.2 meV, which is four spacings of the lower half of the modes. The modes have Bose–Einstein statistics, and the structure is frozen at every temperature. Anharmonicity, the long free paths of sound waves, any electrons' heat and a film's interfaces are left out.", "known_error": "It usually reads low, and it failed its check on films. For about 55 bulk oxide glasses at room temperature, it gave a median 0.8 of the measured value, and 0.65 to 1.1 for eight in ten. About a quarter of those were measured as diffusivities, which we multiplied by our own heat capacities. For 19 oxide and nitride films the median was 0.8 too, but that range was 0.5 to 1.6, and it predicted the changes between one laboratory's films no better than assuming none. In–Zn and In–Ga–Zn oxides read 0.45 to 0.75, and no oxide of Hf or Zr could be checked. Other temperatures are nearly unchecked, and the cold values can be much lower still, as Si₃N₄'s was at 100 K.", "at_300_k_w_per_m_k": 0.691, "along_x_y_and_z_at_300_k_w_per_m_k": [0.622, 0.751, 0.7], "by_temperature_w_per_m_k": {"100 K": 0.34, "150 K": 0.465, "200 K": 0.563, "250 K": 0.636, "300 K": 0.691, "400 K": 0.763, "500 K": 0.805, "600 K": 0.831}}, "dielectric_response": {"method": "Perturbation theory in r²SCAN+rVV10 by our DFT code, on a shifted 2×2×2 mesh, with the ions' part from the harmonic modes at Γ. One soft mode can dominate that part in a cell.", "known_error": "These weren't themselves checked against measurements. In 356 oxide cells both constants were a median 2% above those of a method in VASP, whose static constant erred by about 25% against measured oxides. That one was 1.6 to 1.8 times too high for five of nine films with much La or Zr, and only 0.4 to 0.6 of the four highest measured constants, those of Nb₂O₅, SrTa₂O₆, LaLuO₃ and a bismuth borate.", "electronic_dielectric_constant": 3.9, "static_dielectric_constant": 14.5, "mean_born_charges_e": {"Hf": 4.89, "O": -2.3, "Si": 3.54, "Ta": 5.47}}, "run_times": ["r²SCAN+rVV10 relaxation, perturbation theory with a field and Allen–Feldman sums in our DFT code (96 atoms): 663 s on 16 vCPUs (AMD EPYC)."]}